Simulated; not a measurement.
{"what": "The least recoil energy that knocks Cl off a surface, as in sputtering and in the ion step of plasma atomic layer etching", "surface": "Si(111), with one H on each top Si atom, then modified (H replaced by Cl: 6 in the cell, or 5.2 per nm²)", "kick": "It's given to the Cl atom, along the outward normal.", "series": "Other records change the material, its ending, the modifier, its coverage, the kicked atoms or the angle.", "method": "Born–Oppenheimer molecular dynamics in plane-wave PAW DFT, with r²SCAN in VASP, a cutoff of 400 eV and no dipole correction. It has a shifted 2×2 mesh, Gaussian smearing of 0.08 eV, whose free energy it follows, and the PAW files Cl, H and Si.", "search": "The kicked atoms are given one common velocity, and the rest start still, at 0 K. Velocity Verlet moves them on VASP's forces, with no thermostat and a time step that keeps each move under about 0.1 Å. As bonds stretch, the electrons are solved again from spin-polarised starts, and a lower state is taken. A trial near the threshold then goes back to about where that state became the lower. The energy that it still gains is added to the outward motion of the kicked atoms and their ligands. A trial ends once the leading atom has turned back, or has come clear, with whatever it carries, by 2.5 Å more than the covalent radii's sum and at least 4 Å, or by 0.8 Å less once it's over the whole slab and pulled by under 0.2 eV/Å. One that does neither in 1.6 ps or 700 steps, or that nears the slab's next image, counts as not leaving. One that is clear counts as leaving if it has energy to spare. That is its kinetic energy along the normal, less the binding that remains and the numerical drift of the total energy, of which a hot molecule, or one with atoms that weren't kicked, is charged only its rise's share. The binding comes from the slab and the fragment calculated apart, each neutral and as it stands. Kicks are tried until one that takes it off and one that doesn't lie within 6%. That assumes that a stronger kick never does less, which can fail where the atom runs into others or can take them with it. Where that seemed likely, a weaker kick was tried too.", "limits": "This is one site and one direction, and counts only the first flight. What leaves is taken to be neutral, and the electrons stay in their lowest state that was found. Their total spin is free to change, which a real flight may be too quick for, and would then cost more. There are no vibrations, which would spread the threshold, and no spin–orbit coupling, which would lower it for a heavy open-shell atom. It isn't the ion energy at which sputtering begins, since an ion passes on only part of its energy, and that has to be turned outwards.", "check_against_measurements": "Three thresholds in r²SCAN were checked against electron-beam damage. A threshold's largest part is the energy to free an atom, which was checked by 24 elements' cohesive energies, without zero-point or spin–orbit terms. In r²SCAN those are a mean of 0.36 eV (6%) off, and the differences between elements 0.51 eV (25%), of which 94% have the right sign. The three thresholds meet the marks that were set beforehand, but those differences miss theirs, of 20%, so a comparison between elemental solids is rough. Its bonds to other elements weren't checked.", "slab": "Cl₆H₁₂Si₅₄, over 115 Å². The slab was cut from the bulk crystal, with 3 bilayers and an H-capped back. The lowest bilayer and its H are held. The modified layer is the lowest, in r²SCAN+rVV10 in our DFT code, of those that learned potentials proposed after 8,326 trial structures. A plasma leaves a layer that is less ordered, and often thicker. Its lattice is r²SCAN+rVV10's, from our DFT code. Its free atoms were relaxed in r²SCAN in VASP, to a largest force of 0.02 eV/Å.", "threshold_in_r²SCAN": {"eV": 4.83, "between_eV": [4.691, 4.949], "found": "where the spare energy vanishes, by interpolation", "the_Cl_leaves_just_above_it_as": "Cl", "ratio_to_the_frozen_removal_energy": 1.18}, "the_kicked_atoms": {"about": "In r²SCAN, before the kick. Bonds are judged by distance, up to 1.25 times the covalent radii's sum, but none is counted between a compound's cations, and only one for an H on a non-metal. Bader's charges scatter by about 0.1 e between like atoms, and divide a bond between the host's own atoms unreliably.", "kicked_mass_Da": 35.5, "depth_of_the_Cl_under_the_highest_atom_Å": 0.0, "bonds_to_the_rest_Å": {"Cl–Si": [2.07]}, "Bader_charges_e": {"the_kicked_Cl": -0.74, "mean_of_the_atoms_that_hold_it": {"Si": 0.55}}, "the_slab's_gap_on_these_k_points_eV": 1.42}, "frozen_removal_energy": {"about": "The energy to take the kicked atoms far away with every atom frozen, theirs and the slab's, as single points on the r²SCAN structure. The slab and the free atoms are each neutral, and each the lowest that a few starting spins led to. The other methods start from r²SCAN's electronic states, and only rVV10 has long-range dispersion. Nothing relaxes, so it's more than a desorption energy.", "eV": {"r²SCAN": 4.08, "r²SCAN+rVV10": 4.21, "PBEsol": 4.35, "RPBE": 3.78, "HSE06": 4.07}, "the_methods": "agree that it costs energy", "spread_eV": 0.57, "spread_%_of_r²SCAN's": 13.9, "moments_in_r²SCAN_μB": {"free Cl": 1, "the slab that is left": 1.0}}, "trials_in_r²SCAN": [{"kick_eV": 4.691, "outcome": "Cl comes clear, but would fall back", "after_fs": 122, "steps_calculated": 57, "highest_rise_Å": 2.75, "kinetic_energy_along_the_normal_eV": 0.17, "binding_that_remains_eV": 0.32, "spare_eV": -0.18, "gained_by_changes_of_spin_state_eV": 0.03, "drift_of_the_total_energy_%_of_the_kick": 0.6}, {"kick_eV": 4.949, "outcome": "Cl leaves", "after_fs": 95, "steps_calculated": 45, "highest_rise_Å": 2.72, "kinetic_energy_along_the_normal_eV": 0.52, "binding_that_remains_eV": 0.34, "spare_eV": 0.14, "gained_by_changes_of_spin_state_eV": 0.03, "drift_of_the_total_energy_%_of_the_kick": 0.8}, {"kick_eV": 6.012, "outcome": "Cl leaves", "after_fs": 66, "steps_calculated": 33, "highest_rise_Å": 2.68, "kinetic_energy_along_the_normal_eV": 1.78, "binding_that_remains_eV": 0.32, "spare_eV": 1.42, "gained_by_changes_of_spin_state_eV": 0.03, "drift_of_the_total_energy_%_of_the_kick": 0.6}], "the_slowest_flight_that_left": {"about": "In r²SCAN, after the kick of 4.949 eV. The rise, the kinetic energy and the pull are along the normal, for the centre of mass of the kicked atoms with any ligands that hung on them, less any that have broken away. Their moment is that within the PAW spheres, which hold only part of it.", "columns": ["fs", "rise_Å", "kinetic_energy_eV", "the_cell's_potential_energy_eV", "pull_back_eV_per_Å", "moment_μB"], "rows": [[10.27, 0.51, 3.94, 0.98, 2.76, 0.0], [22.85, 1.03, 2.57, 2.19, 2.35, 0.0], [38.25, 1.54, 1.52, 3.18, 1.81, 0.0], [58.05, 2.03, 0.84, 3.92, 0.92, 0.39], [84.45, 2.53, 0.56, 4.24, 0.29, 0.46]], "hardest_pull_eV_per_Å": 2.76, "at_a_rise_of_Å": 0.51, "as_Cl_comes_clear": {"angle_from_the_normal_deg": 1, "kinetic_energy_of_its_sideways_motion_eV": 0.0, "kinetic_energy_of_the_slab_eV": 0.21, "largest_move_of_an_atom_of_the_slab_Å": 0.41}}, "least_energy_of_a_particle_that_could_give_the_kick": {"about": "By the kinematics of one elastic head-on collision, from the r²SCAN threshold. They hold only for one direct hit from behind the atom, as by an electron that has crossed a thin foil, and aren't thresholds for a plasma's ions.", "an_ion_eV": {"He": 13.3, "Ne": 5.23, "Ar": 4.85, "Kr": 5.78, "Xe": 7.22}, "an_electron_keV": 72.9}, "tests_of_the_method": {"The frozen removal energy in r²SCAN on a Γ-centred 3×3 mesh": {"eV": 4.08, "difference_eV": 0.0, "difference_%": 0.0}}, "structure": {"about": "In Å, with atoms counted from 0.", "cell": [[11.531, 0.0, 0.0], [-5.766, 9.986, 0.0], [0.0, 0.0, 24.6]], "symbols": ["Si", "Si", "Si", "Si", "Si", "Si", "Si", "Si", "Si", "Si", "Si", "Si", "Si", "Si", "Si", "Si", "Si", "Si", "H", "H", "H", "H", "H", "H", "H", "H", "H", "Si", "Si", "Si", "Si", "Si", "Si", "Si", "Si", "Si", "Si", "Si", "Si", "Si", "Si", "Si", "Si", "Si", "Si", "Si", "Si", "Si", "Si", "Si", "Si", "Si", "Si", "Si", "Si", "Si", "Si", "Si", "Si", "Si", "Si", "Si", "Si", "Cl", "Cl", "H", "Cl", "Cl", "H", "Cl", "Cl", "H"], "positions": [[1.922, 7.767, 3.496], [5.766, 1.11, 3.496], [3.844, 4.438, 3.496], [5.766, 7.767, 3.496], [9.609, 1.11, 3.496], [7.687, 4.438, 3.496], [-1.922, 7.767, 3.496], [1.922, 1.11, 3.496], [0.0, 4.438, 3.496], [0.0, 6.658, 4.28], [3.844, 0.0, 4.28], [1.922, 3.329, 4.28], [3.844, 6.658, 4.28], [7.687, 0.0, 4.28], [5.766, 3.329, 4.28], [-3.844, 6.658, 4.28], [0.0, 0.0, 4.28], [-1.922, 3.329, 4.28], [1.922, 7.767, 2.0], [5.766, 1.11, 2.0], [3.844, 4.438, 2.0], [5.766, 7.767, 2.0], [9.609, 1.11, 2.0], [7.687, 4.438, 2.0], [-1.922, 7.767, 2.0], [1.922, 1.11, 2.0], [0.0, 4.438, 2.0], [3.842, 6.658, 6.629], [7.687, 0.001, 6.629], [5.765, 3.33, 6.629], [-3.844, 6.658, 6.629], [-5.766, 9.988, 6.629], [-1.923, 3.329, 6.629], [-0.001, 6.659, 6.629], [3.843, 0.001, 6.629], [1.922, 3.329, 6.629], [1.921, 5.548, 7.415], [0.0, 8.878, 7.415], [3.844, 2.22, 7.415], [5.765, 5.549, 7.415], [3.844, 8.877, 7.415], [7.686, 2.22, 7.415], [-1.922, 5.548, 7.415], [-3.845, 8.877, 7.415], [0.0, 2.22, 7.415], [5.765, 5.561, 9.769], [3.853, 8.872, 9.769], [7.676, 2.214, 9.77], [-1.912, 5.543, 9.769], [-3.855, 8.872, 9.769], [-0.001, 2.232, 9.769], [1.91, 5.543, 9.769], [-0.001, 8.89, 9.769], [3.853, 2.214, 9.769], [3.843, 4.439, 10.52], [1.921, 7.768, 10.52], [5.765, 1.11, 10.568], [7.687, 4.439, 10.52], [5.765, 7.768, 10.568], [9.609, 1.11, 10.52], [-0.001, 4.439, 10.569], [-1.922, 7.768, 10.519], [1.921, 1.11, 10.52], [3.843, -2.217, 12.589], [-1.922, 1.111, 12.589], [-0.001, 4.44, 12.056], [7.687, 4.44, 12.589], [3.843, 4.44, 12.589], [5.765, 7.768, 12.057], [1.922, 7.769, 12.589], [7.687, 11.098, 12.589], [5.764, 1.111, 12.057]], "held_atoms": [0, 1, 2, 3, 4, 5, 6, 7, 8, 9, 10, 11, 12, 13, 14, 15, 16, 17, 18, 19, 20, 21, 22, 23, 24, 25, 26], "kicked_atoms": [63], "direction_of_the_kick": [0, 0, 1], "moves_of_over_0.2_Å_by_the_end_of_the_trial_at_4.949_eV": {"Si 48": [0.01, 0.1, 0.23], "Si 49": [0.09, -0.06, 0.23], "Si 52": [-0.09, -0.05, 0.23], "Si 61": [0.0, 0.0, 0.41], "Cl 63": [0.0, 0.0, 2.72]}}, "run_times": ["r²SCAN relaxation in VASP (72 atoms): 302 s on 32 vCPUs (AMD EPYC).", "single point in VASP (r²SCAN), 7 runs (71 to 72 atoms): 73 to 327 s each on 32 vCPUs (AMD EPYC).", "single points of a free atom or molecule in VASP, in several spin states (r²SCAN) (1 atoms): 31 s on 16 vCPUs (AMD EPYC).", "a leg of a r²SCAN trajectory in VASP, 3 runs (72 atoms): 2,665 to 4,495 s each on 32 vCPUs (AMD EPYC).", "single points in VASP (r²SCAN, r²SCAN+rVV10, PBEsol, RPBE), 2 runs (71 to 72 atoms): 192 to 338 s each on 32 vCPUs (AMD EPYC).", "single points of a free atom or molecule in VASP, in several spin states (r²SCAN, r²SCAN+rVV10, PBEsol, RPBE) (1 atoms): 41 s on 16 vCPUs (AMD EPYC).", "r²SCAN single point in VASP, with Bader's charges by critic2 (72 atoms): 103 s on 32 vCPUs (AMD EPYC).", "single points in VASP (r²SCAN, HSE06), 2 runs (71 to 72 atoms): 683 to 1,718 s each on 32 vCPUs (AMD EPYC).", "single points of a free atom or molecule in VASP, in several spin states (r²SCAN, HSE06) (1 atoms): 42 s on 16 vCPUs (Intel Xeon)."]}